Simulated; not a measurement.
{"formula": "Ba2Mg4In3Sn", "space_group": "P-4m2", "property": "Bader charges", "method": {"name": "r²SCAN, with Bader's analysis of the density", "program": "our DFT code", "known_error": "In our tests on over 100 crystals, our DFT code's and VASP's mean charges of an element differed by 0.01 e in the median, and by about 0.3 e at most, in perchlorates, where our DFT code's match a calculation with all the electrons."}, "notes": ["Sites are numbered by element in the order of the structure's list, and are given only where an element's atoms differ by 0.05 e or more.", "A Bader charge is not an oxidation state: in a salt it's usually smaller, and in an alloy it also counts how the atoms share the space.", "Our own script averages the atoms' charges, and gives any maximum of the density on a bond between two like atoms of a non-metal or metalloid to those atoms.", "Electrons between the atoms, as in an electride, count as an atom's unless the density has a maximum there.", "The values leave out spin–orbit coupling."], "structure": {"cell": {"a": 4.92, "c": 12.303}, "sites": [["Ba", "2g", 0, 0.5, 0.2521], ["Mg", "1a", 0, 0, 0], ["Mg", "1b", 0.5, 0.5, 0], ["Mg", "2g", 0, 0.5, 0.6339], ["In", "1c", 0.5, 0.5, 0.5], ["In", "2g", 0, 0.5, 0.8672], ["Sn", "1d", 0, 0, 0.5]], "relaxed_in": "r²SCAN", "starting_structure": "a calculated one from the Alexandria database"}, "values": {"mean_charges_e": {"Ba": 1.2, "Mg": 1.29, "In": -1.98, "Sn": -1.61}, "charges_of_unlike_sites_e": {"In1": -1.2, "In2": -2.37}, "mean_basin_volumes_Å3": {"Ba": 30.9, "Mg": 10.4, "In": 49.8, "Sn": 45.1}}, "ground_state": {"method": "r²SCAN", "program": "our DFT code", "energy_above_hull_meV_per_atom": 65, "magnetic_order": "none"}, "run_times": {"this_property": ["Our DFT code, r²SCAN single point with Bader charges (10 atoms, 294 k-points): 35 s on 4 vCPUs (AMD EPYC)."]}}